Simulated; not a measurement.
{"formula": "Ni2W(CN)8", "space_group": "I4/mcm", "property": "dielectric response", "method": {"name": "r²SCAN perturbation theory, at 0 K", "program": "dft", "known_error": "In our tests against measurements, in r²SCAN, electronic permittivities under 5, in transition metals' compounds, were typically 10% off (4 crystals), and static ones under 20 were 4% off (85, mostly measured at room temperature)."}, "notes": ["In our tests on crystals that have gaps under 1.5 eV and no Pb or Bi, the electronic permittivity was up to 40% off.", "The indices and the reflectance, at normal incidence, hold well below the gap and above the vibrations, and the polarisability is by Clausius and Mossotti's relation. A single permittivity is a mean over directions, and the single index and the reflectance follow from the mean electronic permittivity. The principal indices are listed lowest first, and the birefringence is their spread.", "Tensors have x along a and y in the plane of a and b, and a Born tensor is that of the atom at its site's listed position, with a row for each direction of the field.", "The listed frequencies are harmonic, at Γ and transverse, with each degenerate set given once. Stability away from Γ wasn't calculated.", "The values leave out spin–orbit coupling.", "The remaining notes are on the crystal's structure and ground state.", "The gap in r²SCAN is typically 20 to 30% too narrow, by our tests."], "caution": "Some of these results are doubtful; see the notes after them.", "structure": {"cell": {"a": 10.865, "c": 12.64}, "sites": [["Ni", "8h", 0.1852, 0.6852, 0], ["W", "4a", 0, 0, 0.25], ["C", "32m", 0.0658, 0.1492, 0.3452], ["N", "32m", 0.1061, 0.2252, 0.3992]], "relaxed_in": "r²SCAN", "starting_structure": "a measured one from the Crystallography Open Database"}, "values": {"static_permittivity": 3.38, "electronic_permittivity": 3.25, "ionic_permittivity": 0.13, "refractive_index": 1.8, "principal_refractive_indices": [1.777, 1.777, 1.855], "birefringence": 0.078, "reflectance_below_the_gap": 0.082, "electronic_polarisability_Å3_per_formula_unit": 38.2, "static_permittivity_tensor": [[3.33, 0, 0], [0, 3.33, 0], [0, 0, 3.5]], "electronic_permittivity_tensor": [[3.16, 0, 0], [0, 3.16, 0], [0, 0, 3.44]], "born_charges_e": [{"site": "Ni", "mean": 0.87, "tensor": [[1.06, -0.52, 0], [-0.52, 1.06, 0], [0, 0, 0.49]]}, {"site": "W", "mean": -0.5, "tensor": [[-0.71, 0, 0], [0, -0.71, 0], [0, 0, -0.07]]}, {"site": "C", "mean": 0.5, "tensor": [[0.22, 0.48, 0.05], [0.34, 0.92, 0.1], [0.16, 0.37, 0.36]]}, {"site": "N", "mean": -0.66, "tensor": [[-0.46, -0.52, -0.29], [-0.37, -1.03, -0.43], [-0.37, -0.68, -0.47]]}], "infrared_active_frequencies_cm-1": [92, 110, 145, 234, 252, 269, 331, 340, 357, 381, 415, 463, 473, 483, 501, 571, 580, 593, 2216, 2222, 2237], "permittivity_that_each_adds": [0.0, 0.0, 0.0, 0.0, 0.01, 0.0, 0.0, 0.0, 0.0, 0.0, 0.01, 0.01, 0.0, 0.05, 0.0, 0.0, 0.0, 0.01, 0.01, 0.01, 0.0], "other_optical_frequencies_cm-1": [61, 65, 90, 91, 94, 98, 110, 128, 151, 158, 166, 194, 197, 198, 225, 237, 242, 247, 254, 259, 281, 309, 345, 347, 347, 351, 355, 382, 386, 425, 425, 431, 442, 443, 453, 458, 458, 458, 460, 463, 488, 488, 498, 501, 552, 553, 571, 573, 584, 585, 586, 589, 592, 2215, 2223, 2224, 2227, 2227, 2229, 2240, 2250, 2261], "highest_polar_longitudinal_frequency_cm-1": 2237}, "ground_state": {"method": "r²SCAN", "program": "dft", "energy_above_hull_meV_per_atom": 420, "magnetic_order": "none"}, "notes_on_the_results": {"notes": ["The least direct gap is only 1.18 eV in r²SCAN, whose gaps are usually too narrow, so the electronic permittivity and the figures that follow from it may be too large. In our tests r²SCAN's ε∞ was 7% above measurement in GaAs, but 29% in Cu₂O, whose band edge has d states.", "Of the 0.13 that the ions add to the mean permittivity, 0.05 comes from the vibration at 483 cm⁻¹ (kinetic energy 57% C and 39% N), 0.01 from that at 2222 cm⁻¹ (54% C and 46% N) and 0.01 from that at 593 cm⁻¹ (37% N, 31% C and 27% Ni). The polar vibrations' mean frequency, weighted by what each adds and taken over inverse squares, is 445 cm⁻¹. That leaves out those under 252 cm⁻¹, which together add only 0.01.", "The lowest optical vibration's kinetic energy is 30% W, 29% N, 21% Ni and 19% C, and the highest one's 54% C and 46% N.", "The structure's symmetry forbids piezoelectricity."]}, "run_times": {"this_property": ["r²SCAN DFPT Γ-point phonons, permittivity and Born charges with their ground state (38 atoms, 32 k-points, further k-points of its own for the field's response): 3.2 min on 16 vCPUs (AMD EPYC)."]}}